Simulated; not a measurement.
{"formula": "LaGa2Sn", "space_group": "P4/mmm", "property": "orbital make-up of the electronic states", "method": {"name": "r²SCAN, with Löwdin's projections of the states", "program": "our DFT code", "known_error": "In our tests on 61 crystals, our DFT code and VASP agreed within 0.05 eV on a centre and 1 point on a share nine times in ten, but another choice of orbitals often changes a share by 10 to 60% of itself, and typically moves a centre by 0.1 eV, or by 0.3 for an early metal's d and 0.7 for a metal's p."}, "notes": ["Our DFT code projects the states on free atoms' orbitals, made orthogonal by Löwdin's method, and our own script averages over energy, so counts and shares are approximate.", "A shell's centre is the mean energy of the middle 80% of its filled states, over all its element's atoms, and its marks are the means around their 10% and 90% points. Its count includes its share of the bonds, so a formally empty shell has one too.", "Energies are from the Fermi level, and states are counted down to −12 eV, or −17 for La 5d, Ga 4s, Ga 4p, Sn 5s and Sn 5p. A shell may have gaps between its marks, so its centre is a mean and needn't be a level. Weight in a distant band can pull a mark far out, and the centre too.", "Densities of states are of both spins, and are converged to about 5%, except beside narrow peaks and in dips. Those at the Fermi level are averaged over about 0.1 eV, so beside a steep edge they take in its tail.", "The rest of the states lies in shells that aren't named, such as most elements' outer s, or in no orbital, as between the atoms. Most metals' empty p shells aren't projected on, so their neighbours' counts and shares take in part of that weight.", "The d shell of La is wide enough to take in part of the neighbours' states, so its weight in the filled states and at the Fermi level can be too high.", "The f shell of La is empty in the free atom, so its count is mixed in from other states, and its weight in the filled states and at the Fermi level depends much on the projection.", "These states are calculated without spin–orbit coupling, which would split Sn 5p.", "The remaining notes are on the crystal's structure and ground state.", "r²SCAN puts grey tin, the reference for Sn, about 0.1 eV per atom too far below white tin, the metal (against the real difference in Mehl et al., arXiv:2010.07168). So a metal's formation energy can be about 0.1 eV too high for each Sn atom, as our fit to measured intermetallics also finds, with a wide scatter. That changes its energy above the hull only where elemental Sn is a competing phase."], "structure": {"cell": {"a": 4.636, "c": 4.439}, "sites": [["La", "1a", 0, 0, 0], ["Ga", "2e", 0, 0.5, 0.5], ["Sn", "1c", 0.5, 0.5, 0]], "relaxed_in": "r²SCAN", "starting_structure": "a calculated one from the Alexandria database"}, "values": {"filled_shells": {"La 5d": {"electrons_per_atom": 2.5, "centre_eV": -2.57, "lower_mark_eV": -6.6, "upper_mark_eV": -0.5}, "La 4f": {"electrons_per_atom": 0.2, "centre_eV": -1.34, "lower_mark_eV": -4.6, "upper_mark_eV": -0.1}, "Ga 4s": {"electrons_per_atom": 1.3, "centre_eV": -5.53, "lower_mark_eV": -8.2, "upper_mark_eV": -2.0}, "Ga 4p": {"electrons_per_atom": 1.8, "centre_eV": -2.75, "lower_mark_eV": -8.7, "upper_mark_eV": -0.6}, "Sn 5s": {"electrons_per_atom": 1.3, "centre_eV": -7.04, "lower_mark_eV": -8.9, "upper_mark_eV": -3.5}, "Sn 5p": {"electrons_per_atom": 2.4, "centre_eV": -2.65, "lower_mark_eV": -6.8, "upper_mark_eV": -0.6}}, "states_at_the_fermi_level_per_eV_per_atom": 0.56, "mean_states_per_eV_per_atom_in_ranges_from_the_fermi_level": {"−1.5 to 0 eV": 0.53, "−0.3 to 0 eV": 0.43, "0 to 0.3 eV": 0.57, "0 to 1.5 eV": 0.51}, "shares_at_the_fermi_level_percent": {"Ga 4p": 34, "La 5d": 23, "Sn 5p": 19, "Ga 4s": 12, "La 4f": 7, "Sn 5s": 2, "the rest": 3}, "states_at_the_fermi_level_per_eV_per_atom_of_its_element": {"La 5d": 0.52, "La 4f": 0.15, "Ga 4s": 0.13, "Ga 4p": 0.37, "Sn 5s": 0.052, "Sn 5p": 0.43}}, "ground_state": {"method": "r²SCAN", "program": "our DFT code", "energy_above_hull_meV_per_atom": 132, "magnetic_order": "none"}, "notes_on_the_results": {"notes": ["Within 1.5 eV of the Fermi level the density of states, per eV and atom and averaged over about 0.1 eV, is highest (0.79) at the lower end of that range. Within 1.5 eV of the Fermi level it is lowest (0.31) at +0.70 eV."]}, "run_times": {"this_property": ["Our DFT code, r²SCAN single point with density of states (4 atoms, 8×8×8 k-mesh, 2,940-point k-mesh for the density of states): 22 s on 4 vCPUs (AMD EPYC)."]}}